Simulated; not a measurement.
{"formula": "WNiPd4", "space_group": "C2/c", "property": "electric field gradients and quadrupole couplings", "method": {"name": "r²SCAN", "program": "our DFT code", "known_error": "In our tests on 74 crystals, none a known magnet or with a U, 83 quadrupole couplings lay typically 10% from the measured ones, but small ones can be far off, and in four salts with nearly degenerate d orbitals Fe's Mössbauer splittings were mostly 1.6 to 3 times too large."}, "notes": ["The gradients are for atoms at rest. Vzz is the tensor's principal value of largest size. A coupling is the size of eQVzz/h, for the isotope's tabulated quadrupole moment Q (Stone, IAEA, INDC(NDS)-0833, 2021). A site's number counts its element's sites in the structure's order.", "Spin–orbit coupling is left out, which can move the gradients at and beside W. In our tests it moved some heavy elements' by next to nothing, and Bi's in Bi₂Se₃ by over half.", "The gradient at Ni is less sure than the known error says. In our repeats of gradients over 0.3 × 10²¹ V/m² that passed our other checks, our DFT code's and VASP's sizes differed by over a quarter at 17 of 48 sites of Ni and 12 of 44 of Ir, against 4% of all others.", "We haven't compared a gradient at W with measurement, so the known error doesn't cover it.", "The gradients are those of the magnetic state, whose order, uneven filling of the orbitals or slight distortion can give a site a gradient or an asymmetry that the structure's symmetry forbids. Where it makes a site's atoms differ, the largest is given. An NQR line leaves out the hyperfine field of that order, which would split it."], "caution": "Some of these results are doubtful; see the notes after them.", "values": {"sites": {"W": {"Vzz_1e21_V_per_m2": 8.18, "asymmetry": 0.34}, "Ni": {"Vzz_1e21_V_per_m2": 4.05, "asymmetry": 0.18, "Vzz_axis": "towards a neighbouring W", "isotope": "61Ni", "quadrupole_coupling_size_MHz": 15.9, "highest_NQR_line_MHz": 7.97}, "Pd1": {"Vzz_1e21_V_per_m2": 6.01, "asymmetry": 0.22, "isotope": "105Pd", "quadrupole_coupling_size_MHz": 96.0, "highest_NQR_line_MHz": 28.5}, "Pd2": {"Vzz_1e21_V_per_m2": -3.86, "asymmetry": 0.54, "isotope": "105Pd", "quadrupole_coupling_size_MHz": 61.7, "highest_NQR_line_MHz": 17.6}}}, "structure": {"cell": {"a": 8.154, "b": 4.741, "c": 9.198, "beta": 106.75}, "sites": [["W", "4e", 0, 0.5846, 0.25], ["Ni", "4c", 0.25, 0.25, 0], ["Pd", "8f", 0.0795, 0.2585, 0.4969], ["Pd", "8f", 0.1696, 0.0729, 0.2502]], "relaxed_in": "r²SCAN", "starting_structure": "a calculated one from the Alexandria database"}, "ground_state": {"method": "r²SCAN", "program": "our DFT code", "energy_above_hull_meV_per_atom": 104, "magnetic_order": "ferromagnetic", "kind_of_order_is_decided_in_this_method": false}, "notes_on_the_results": {"notes": ["By Löwdin's projections, Ni's d orbitals hold 8.81 electrons, and dxy + dx²−y² − (dxz + dyz)/2 − dz² is +0.10, with z along the axis of Vzz. These counts move charge from anions to cations, so they compare only between sites with like neighbours, and to about 0.03 electron. A positive imbalance makes Vzz more positive, but uneven p orbitals, which aren't counted, often outweigh it.", "The gradient at Pd1 and Pd2 is what is left of large parts that cancel. In our repeats of gradients over 0.3 × 10²¹ V/m² that passed our other checks, our DFT code's and VASP's sizes differed by over a quarter at 3 of 36 sites of Pd and 12 of 55 of Pt.", "At W, Pd1 and Pd2, a coarser mesh of k-points may change the gradient by up to a quarter, or by 0.04 × 10²¹ V/m² where it is small.", "The remaining notes are on the crystal's structure and ground state.", "The magnetic order is undecided, since the lowest states are too close to rank with confidence. DFT often gives a metal weak moments that the real one lacks, so this one's may not be real.", "The moments vanish in a run with spin–orbit coupling, so the magnetic order that is given may exist only without it."]}, "run_times": {"this_property": ["Our DFT code, r²SCAN single point with electric field gradients, 2 runs (12 atoms, spin-polarised): 1.9 min (540 k-points) and 4.8 min (1,176 k-points) on 16 vCPUs (Intel Xeon).", "Our DFT code, r²SCAN single point (12 atoms, 576 k-points, spin-polarised): 4.2 min on 16 vCPUs (Intel Xeon).", "Together these used 2.9 vCPU-hours."]}}